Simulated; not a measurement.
{"formula": "CuFe2S3", "space_group": "Pnma", "property": "the thermal expansion, the Grüneisen parameter, and the volume and bulk modulus when warm", "method": {"name": "quasi-harmonic phonons, starting from the crystal as relaxed in r²SCAN", "program": "dft", "settings": {"functional": "PBEsol", "axes": false}, "run_in": "PBEsol", "in_general": "Phonons at a few wavevectors are calculated with the crystal pulled and pushed, after relaxing it in the chosen functional. Grüneisen's relation gives the expansion, at the volume of 0 K. Further anharmonicity and magnetic disorder are left out. For 50 simple crystals at 300 K, PBEsol and r²SCAN were typically 5–10% off measurement, and one time in ten a quarter off (Adachi, 2009; Corruccini and Gniewek, 1961; others). The DFT code gives the forces and stresses. Our own scripts take the compliance and the phonons by finite differences, and sum over the modes. Learned potentials, on structures that they relaxed, usually guide the choice of wavevectors and swelling."}, "values": {"mean_linear_thermal_expansion_at_300_K_by_PBEsol_in_10⁻⁶/K": null, "mean_linear_thermal_expansion_from_300_to_1000_K_by_PBEsol_in_10⁻⁶/K": null, "mean_Grüneisen_parameter_at_300_K_by_PBEsol": null, "thermal_pressure_coefficient_at_300_K_by_PBEsol_in_MPa/K": null, "Reuss_bulk_modulus_at_300_K_by_PBEsol_in_GPa": null, "heat_capacity_at_constant_pressure_at_300_K_by_PBEsol_in_J/(K·mol_of_atoms)": null, "volume_at_300_K_with_vibrations_by_PBEsol_in_Å³_per_atom": null, "mean_linear_thermal_expansion_at_300_K_in_the_full_quasi-harmonic_approximation_by_PBEsol_in_10⁻⁶/K": null, "share_of_the_positive_part_of_the_expansion_at_300_K_that_modes_with_a_negative_Grüneisen_parameter_cancel_by_PBEsol_in_%": null}, "structure": {"cell": {"a": 6.224, "b": 11.027, "c": 6.426}, "sites": [["Cu", "4c", 0.1194, 0.25, 0.0812], ["Fe", "8d", 0.1326, 0.0858, 0.5829], ["S", "4c", 0.2548, 0.25, 0.4103], ["S", "8d", 0.2357, 0.5857, 0.4104]], "relaxed_in": "r²SCAN", "starting_structure": "a measured one from the Crystallography Open Database"}, "notes_on_the_results": {"notes": ["Thermal expansion, quasi-harmonic to first order, in the DFT code with PBEsol, after relaxing the crystal again in that method, to 16.75 Å³ per atom (9% less than in r²SCAN). There it has lost its gap, so it is in another electronic state. Its largest moment there is 2.30 μB, where r²SCAN gave 3.24. The expansion isn't settled, since that state's volume is 9% smaller than the ground state's, so its expansion would be another crystal's.", "Structure in PBEsol: {\"group\": \"Pnma\", \"cell\": {\"a\": 6.155, \"b\": 10.643, \"c\": 6.138}, \"sites\": [[\"Cu\", \"4c\", 0.121, 0.25, 0.0726], [\"Fe\", \"8d\", 0.1283, 0.0856, 0.5777], [\"S\", \"4c\", 0.2574, 0.25, 0.4115], [\"S\", \"8d\", 0.2281, 0.5829, 0.399]]} Neighbours: Cu has 4 S (2 at 2.24 and 2 at 2.27 Å) [CuS₄ tetrahedron, angles 103 to 115°]. Fe has 4 S at 2.16 to 2.20 Å and 1 Fe at 2.59 Å [FeS₄ tetrahedron, angles 107 to 114°]. S1 has 2 Fe at 2.18 Å and 2 Cu at 2.24 Å. S2 has 3 Fe (1 at 2.16, 1 at 2.19 and 1 at 2.20 Å) and 1 Cu at 2.27 Å. The shortest Cu–Fe distance is 3.51 Å and Cu–Cu 3.77 Å."]}, "run_times": {"this_calculation": ["PBEsol single point (24 atoms, 24 k-points, spin-polarised): 18 s on 4 vCPUs (AMD EPYC).", "PBEsol single point (24 atoms, 216 k-points, spin-polarised): 29 s on 16 vCPUs (AMD EPYC).", "PBEsol relaxation, 2 runs (24 atoms, spin-polarised): 33 s (48 k-points, 7 steps) and 38 s (100 k-points, 4 steps) on 16 vCPUs (Intel Xeon).", "Together these used 28 vCPU-minutes."]}}